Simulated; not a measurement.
{"formula": "YMg2Pt", "space_group": "Cmcm", "property": "optical response and colour of a metal", "method": {"name": "r²SCAN", "program": "dft", "known_error": "In our tests on 21 metals, its reflectance near 633 nm missed the measured one by 4 percentage points in the median, but by 19 to 28 in copper, TiN and AuAl₂, and in an earlier test by 38 in VN."}, "notes": ["The spectrum is that of independent particles, without local fields or spin–orbit coupling. The free electrons' damping isn't calculated, but taken as 0.1 eV. The transitions between bands are smeared by 0.1 eV, and their lifetimes, which would smooth peaks and dips, are left out.", "A reflectance is a flat surface's at normal incidence, and the colour is that of its mirror reflection in daylight. They and ε are means over polarisations. The film is free-standing and has that mean ε, and the sunlight is AM1.5G. The sphere is far smaller than the wavelength, and a value for a range is a mean over photon energy.", "The lowest plasmon is taken as the first energy at which ε₁ rises through zero with an ε₂ under 2, or under 5 if that zero is sharp. The strongest peak of energy loss can lie far higher. Over 8 eV ε₁ often grazes zero, so the plasmon can be many eV wide, and another zero could have counted. Its energy hasn't been tested against measurement."], "values": {"unscreened_plasma_energy_of_free_electrons_eV": 3.77, "least_unscreened_plasma_energy_over_polarisations_eV": 2.98, "polarisation_of_plasmon_and_onset": "along a", "lowest_plasmon_eV": 11.98, "interband_onset_eV": null, "reflectance_percent": {"450 nm": 55, "550 nm": 61, "633 nm": 62, "650 nm": 61}, "permittivity_at_633_nm": {"ε1": -7.5, "ε2": 18}, "interband_ε2": {"0.5 eV": 79, "0.75 eV": 51, "1 eV": 33, "1.25 eV": 23, "1.5 eV": 21, "2 eV": 17, "3 eV": 7.4, "5 eV": 4.7}, "plasmonic_quality_−ε1/ε2_at_633_nm": 0.42, "colour_CIELAB": {"L*": 82, "a*": -1, "b*": 5, "C*": 5}, "sunlight_absorbed_by_an_opaque_piece_percent": 37, "daylight_through_a_10_nm_film_percent": 29, "width_of_hyperbolic_range_eV": 0.0, "absorption_of_a_small_sphere_in_water_um2_per_um3": {"400 to 700 nm": 24, "700 to 1350 nm": 5.8}, "mean_interband_ε2_from_800_to_2500_nm": 38}, "structure": {"cell": {"a": 4.189, "b": 10.077, "c": 8.26}, "sites": [["Y", "4c", 0, 0.0595, 0.25], ["Mg", "8f", 0, 0.3477, 0.0553], ["Pt", "4c", 0, 0.7645, 0.25]], "relaxed_in": "r²SCAN", "starting_structure": "a calculated one from the Alexandria database"}, "ground_state": {"method": "r²SCAN", "program": "dft", "energy_above_hull_meV_per_atom": 9, "magnetic_order": "none"}, "notes_on_the_results": {"notes": ["The free electrons' plasma energy is 3.77 eV (4.5 along a, 3.0 along b and 3.6 along c). The plasmon is given for light polarised along a, where the crystal conducts best. With the transitions between bands, the lowest plasmon lies at 11.98 eV, where that polarisation's ε₁ rises through zero and ε₂, with the free electrons' part, is 0.92.", "Up to 8 eV, the mean ε₂ of the transitions between bands has a local peak of 7.8 at 3.8 eV. For light polarised along a, the ε₂ of the transitions between bands is already over 1 at 0.3 eV, the lowest energy that is looked at, so no onset is given. A clear window, in which it stays under 1 just above the plasmon, is looked for only where the plasmon lies under 5 eV.", "At 633 nm, depending on the polarisation, it reflects 63% along a, 62% along b and 60% along c, a contrast of 3 points.", "Between 0.5 and 5 eV, a small sphere of it in water absorbs with its most prominent peak at 3.28 eV, where its cross-section for each volume is 61 μm² per μm³ and ε is −3.0 + 4.6i for the polarisation that absorbs most. By 5 eV that cross-section has risen further, to 92. The sphere's plasmon needs ε₁ near −3.5 and a small ε₂.", "From 3.61 eV to 3.94 eV, ε₁ is negative for one polarisation and positive for another, and that is the widest of several such stretches. But to count as hyperbolic it has to be larger in size than ε₂ in both, and no such range is 0.05 eV wide. Within that stretch it comes nearest at 3.84 eV, where ε is −0.84 + 6.7i along a, 0.48 + 7.4i along b and −2.8 + 9.3i along c."]}, "run_times": {"this_property": ["r²SCAN single point with independent-particle optics (8 atoms, 432 k-points, 216-point k-mesh for the optics, 121 bands, k·p interpolation between the k-points): 96 s on 4 vCPUs (AMD EPYC)."]}}